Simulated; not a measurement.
{"formula": "Ru2Ge3", "space_group": "Pbcn", "property": "self-trapping of a carrier as a small polaron", "of": {"carrier": "electron"}, "method": {"name": "r²SCAN supercell at one k-point, searched from several distortions in PBEsol, with the carrier's self-interaction avoided by taking its energy from an orbital of the distorted, neutral cell and its forces from a run with a twentieth of it", "program": "VASP 6.6.1, with our DFT code for the permittivities", "known_error": "In 34 cases in oxides and halides, of which only three were free holes, it agreed with measurement on whether a carrier traps itself."}, "notes": ["A starting distortion around a single atom was calculated for Ru, and for no other element.", "Only a few of the crystal's bonds and sites were distorted, so a trap elsewhere isn't ruled out.", "The remaining notes are on the crystal's structure and ground state.", "In an intermetallic compound, boride, carbide or silicide of a transition metal, the gap in r²SCAN can be too wide as well as too narrow."], "values": {"trapping_energy_eV": 0.0}, "structure": {"cell": {"a": 11.462, "b": 9.248, "c": 5.726}, "sites": [["Ru", "4c", 0, 0.0434, 0.25], ["Ru", "4c", 0, 0.5741, 0.25], ["Ru", "8d", 0.2462, 0.1877, 0.2414], ["Ge", "8d", 0.074, 0.2158, 0.9591], ["Ge", "8d", 0.1344, 0.3989, 0.4025], ["Ge", "8d", 0.1749, 0.0666, 0.5878]], "relaxed_in": "r²SCAN", "starting_structure": "a calculated one from the Materials Project"}, "ground_state": {"method": "r²SCAN", "program": "our DFT code", "energy_above_hull_meV_per_atom": 0, "magnetic_order": "none"}, "notes_on_the_results": {"notes": ["The supercell has 80 atoms, and its images lie 10.9 Å apart. In that cell, at one mean-value k-point, away from Γ, VASP relaxed four starting distortions with PBEsol, in which none bound the electron, and then the likeliest of them with r²SCAN. In r²SCAN, at that k-point, the undistorted cell's lowest empty orbital is 88% on Ru and 12% on Ge, counting only what lies within spheres about the atoms, which would miss much of it if it is s-like.", "No self-trapped electron was found. From the likeliest starting structure it spread too far to count as localised in both functionals, even when the forces that it exerts on the atoms were artificially increased. So the trapping energy is given as 0. A large polaron, wider than the cell, isn't ruled out."]}, "run_times": {"this_property": ["Our DFT code, r²SCAN single point (40 atoms, 16 k-points): 32 s on 4 vCPUs (AMD EPYC).", "Our DFT code, r²SCAN DFPT permittivity and Born charges with their ground state (40 atoms, 16 k-points): 25 min on 16 vCPUs (AMD EPYC).", "Our DFT code, r²SCAN DFPT Γ-point phonons with their ground state (40 atoms, 16 k-points): 6.5 h on 16 vCPUs (AMD EPYC)."]}}